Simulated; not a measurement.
{"formula": "KMgPO4·6H2O", "space_group": "Pmn2_1", "property": "piezoelectric response", "method": {"name": "r²SCAN+rVV10, from the Berry phases and stresses of strained cells, the Born charges and the vibrations at Γ, at 0 K, with the response to a field in r²SCAN", "program": "dft", "known_error": "In our tests of r²SCAN on three crystals like wurtzite, d₃₃ was 2 to 20% from the measured one, and a soft crystal's coefficients, or those whose electrons' and atoms' parts largely cancel, can be much further off."}, "notes": ["The remaining notes are on the crystal's structure and ground state.", "The gap in r²SCAN+rVV10 is typically 20 to 30% too narrow, by our tests."], "caution": "Some of these results are doubtful; see the notes after them.", "structure": {"cell": {"a": 6.814, "b": 6.1, "c": 11.001}, "sites": [["K", "2a", 0, 0.1338, 0.0066], ["Mg", "2a", 0, 0.1191, 0.3537], ["H", "2a", 0, 0.6682, 0.3883], ["H", "2a", 0, 0.7698, 0.5212], ["H", "4b", 0.1181, 0.5018, 0.2352], ["H", "4b", 0.204, 0.2864, 0.5458], ["H", "4b", 0.1757, 0.6782, 0.9251], ["H", "4b", 0.1783, 0.8824, 0.7085], ["H", "4b", 0.2497, 0.1297, 0.7192], ["P", "2a", 0, 0.5002, 0.7277], ["O", "2a", 0, 0.4365, 0.275], ["O", "2a", 0, 0.5179, 0.8669], ["O", "2a", 0, 0.7316, 0.6693], ["O", "2a", 0, 0.8065, 0.4331], ["O", "4b", 0.186, 0.3791, 0.6841], ["O", "4b", 0.206, 0.0241, 0.2286], ["O", "4b", 0.2288, 0.2206, 0.4646]], "relaxed_in": "r²SCAN+rVV10", "starting_structure": "a measured one from the Crystallography Open Database"}, "values": {"largest_longitudinal_e_C_per_m2": null, "largest_longitudinal_d_pC_per_N": null, "largest_shear_d_pC_per_N": null, "size_of_hydrostatic_d_pC_per_N": null, "largest_longitudinal_g_mV_m_per_N": null, "largest_thickness_coupling_k2_percent": null, "largest_shear_thickness_coupling_k2_percent": null, "largest_clamped_film_e31f_C_per_m2": null, "largest_harvesting_figure_GPa": null, "e_C_per_m2": null, "d_pC_per_N": null}, "ground_state": {"method": "r²SCAN+rVV10", "program": "dft", "energy_above_hull_meV_per_atom": 0, "magnetic_order": "none"}, "notes_on_the_results": {"notes": ["No reliable coefficients were found. The lowest vibration at Γ has a frequency of 36i cm⁻¹, which is within its error of zero, so the calculation can't tell whether the crystal would distort. That vibration's kinetic energy is 69% O and 17% K."]}, "run_times": {"this_property": ["r²SCAN+rVV10 finite-difference Γ-point phonons with their ground state (50 atoms, 24 k-points): 13 min on 16 vCPUs (Intel Xeon).", "r²SCAN DFPT permittivity and Born charges with their ground state (50 atoms, 24 k-points, further k-points of its own for the field's response): 27 s on 16 vCPUs (AMD EPYC).", "Together these used 3.5 vCPU-hours."]}}